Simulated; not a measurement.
{"series": "The ions of Pt(PF3)ₙ, in the gas", "what_changes": "the number of PF3 ligands, n", "about": "These values are gathered from the members' own records, and the series may have further members that aren't given here. A pair of members is compared in the methods that have both. The methods disagree on it if two put it in opposite orders, each by more than any stated margin, and it's otherwise too close to tell if one is within that margin. Signs are counted likewise. A percentage is null where the mean size is within the margin. Agreement between methods doesn't show that they're right.", "quantities": [{"quantity": "the vertical ionisation energy, in eV", "methods_and_checks": ["Single points in PySCF, in a triple-zeta basis with diffuse functions (quadruple zeta for CCSD(T)), on ωB97X-D3(BJ) structures, with a shared spin–orbit shift and, unless the value is vertical, zero-point energy. A member may never have been made. The check that follows covers only the members that are marked as within it. On 24 measured vertical ionisation energies of transition metals' compounds (d⁰ and d¹⁰ halides and oxides, metallocenes and two carbonyls), ωB97M-V is off by a mean of 0.22 eV (2.3%), which passes the limit of 5% that was set beforehand, as do its trends."], "members": [{"member": "Pt(PF3)", "note": "ωB97M-V is 0.36 eV from CCSD(T) for this value, so the main value is unsure.", "ωB97M-V": 8.84, "PBE0-D3(BJ)": 8.98, "r²SCAN-D4": 9.1, "B2GP-PLYP-D3(BJ)": 9.19, "CCSD(T)": 9.2}, {"member": "Pt(PF3)2", "ωB97M-V": 9.08, "PBE0-D3(BJ)": 9.19, "r²SCAN-D4": 9.25, "B2GP-PLYP-D3(BJ)": 9.45}, {"member": "Pt(PF3)3", "ωB97M-V": 9.65, "PBE0-D3(BJ)": 9.56, "r²SCAN-D4": 9.4, "B2GP-PLYP-D3(BJ)": 9.81}, {"member": "Pt(PF3)4", "ωB97M-V": 9.73, "PBE0-D3(BJ)": 9.64, "r²SCAN-D4": 9.47, "B2GP-PLYP-D3(BJ)": 9.91}], "agreement": {"margin": 0.05, "all methods": {"on_each_member's_sign": {"agree": 4, "disagree": 0}, "on_each_pair's_order": {"agree": 6, "disagree": 0}}, "PBE0-D3(BJ) against ωB97M-V": {"on_each_member's_sign": {"agree": 4, "disagree": 0}, "on_each_pair's_order": {"agree": 6, "disagree": 0}, "mean_difference": 0.0175, "mean_absolute_difference_as_percent_of_the_mean_size": 1.2, "mean_absolute_difference_in_changes_between_members_as_percent_of_their_mean_size": 27.5}, "r²SCAN-D4 against ωB97M-V": {"on_each_member's_sign": {"agree": 4, "disagree": 0}, "on_each_pair's_order": {"agree": 6, "disagree": 0}, "mean_difference": -0.02, "mean_absolute_difference_as_percent_of_the_mean_size": 2.5, "mean_absolute_difference_in_changes_between_members_as_percent_of_their_mean_size": 61.1}, "B2GP-PLYP-D3(BJ) against ωB97M-V": {"on_each_member's_sign": {"agree": 4, "disagree": 0}, "on_each_pair's_order": {"agree": 6, "disagree": 0}, "mean_difference": 0.265, "mean_absolute_difference_as_percent_of_the_mean_size": 2.8, "mean_absolute_difference_in_changes_between_members_as_percent_of_their_mean_size": 24.7}}}, {"quantity": "the adiabatic ionisation energy, in eV", "methods_and_checks": ["Single points in PySCF, in a triple-zeta basis with diffuse functions (quadruple zeta for CCSD(T)), on ωB97X-D3(BJ) structures, with a shared spin–orbit shift and, unless the value is vertical, zero-point energy. A member may never have been made. Each ion has the lowest form that any start reached. Other isomers weren't searched for, and may lie lower. The check that follows covers only the members that are marked as within it. On 23 measured adiabatic ionisation energies of transition metals' compounds (small oxides, carbonyls, Cp compounds and three monofluorides), ωB97M-V is off by a mean of 0.22 eV (2.9%), which passes the limit of 5% that was set beforehand, as do its trends."], "members": [{"member": "Pt(PF3)", "note": "ωB97M-V is 0.35 eV from CCSD(T) for this value, so the main value is unsure.", "ωB97M-V": 8.5, "PBE0-D3(BJ)": 8.65, "r²SCAN-D4": 8.83, "B2GP-PLYP-D3(BJ)": 8.86, "CCSD(T)": 8.85}, {"member": "Pt(PF3)2", "ωB97M-V": 8.39, "PBE0-D3(BJ)": 8.52, "r²SCAN-D4": 8.71, "B2GP-PLYP-D3(BJ)": 8.75}, {"member": "Pt(PF3)3", "ωB97M-V": 8.4, "PBE0-D3(BJ)": 8.33, "r²SCAN-D4": 8.27, "B2GP-PLYP-D3(BJ)": 8.48}, {"member": "Pt(PF3)4", "ωB97M-V": 8.6, "PBE0-D3(BJ)": 8.49, "r²SCAN-D4": 8.43, "B2GP-PLYP-D3(BJ)": 8.67}], "agreement": {"margin": 0.05, "all methods": {"on_each_member's_sign": {"agree": 4, "disagree": 0}, "on_each_pair's_order": {"agree": 3, "disagree": 2, "too_close_to_tell": 1}}, "PBE0-D3(BJ) against ωB97M-V": {"on_each_member's_sign": {"agree": 4, "disagree": 0}, "on_each_pair's_order": {"agree": 3, "disagree": 1, "too_close_to_tell": 2}, "mean_difference": 0.025, "mean_absolute_difference_as_percent_of_the_mean_size": 1.4, "mean_absolute_difference_in_changes_between_members_as_percent_of_their_mean_size": 134.2}, "r²SCAN-D4 against ωB97M-V": {"on_each_member's_sign": {"agree": 4, "disagree": 0}, "on_each_pair's_order": {"agree": 3, "disagree": 2, "too_close_to_tell": 1}, "mean_difference": 0.0875, "mean_absolute_difference_as_percent_of_the_mean_size": 2.8, "mean_absolute_difference_in_changes_between_members_as_percent_of_their_mean_size": 267.1}, "B2GP-PLYP-D3(BJ) against ωB97M-V": {"on_each_member's_sign": {"agree": 4, "disagree": 0}, "on_each_pair's_order": {"agree": 3, "disagree": 2, "too_close_to_tell": 1}, "mean_difference": 0.217, "mean_absolute_difference_as_percent_of_the_mean_size": 2.6, "mean_absolute_difference_in_changes_between_members_as_percent_of_their_mean_size": 157.5}}}, {"quantity": "the adiabatic electron affinity, in eV", "methods_and_checks": ["Single points in PySCF, in a triple-zeta basis with diffuse functions (quadruple zeta for CCSD(T)), on ωB97X-D3(BJ) structures, with a shared spin–orbit shift and, unless the value is vertical, zero-point energy. A member may never have been made. Each ion has the lowest form that any start reached. Other isomers weren't searched for, and may lie lower. The check that follows covers only the members that are marked as within it. On 36 measured adiabatic electron affinities of transition metals' compounds (mostly oxides and carbonyls, with only two halides), ωB97M-V is off by a mean of 0.20 eV (9.8%), which passes the limit of 12% that was set beforehand, as do its trends."], "members": [{"member": "Pt(PF3)", "ωB97M-V": 1.19, "PBE0-D3(BJ)": 1.3, "r²SCAN-D4": 1.42, "B2GP-PLYP-D3(BJ)": 1.32, "CCSD(T)": 1.3}, {"member": "Pt(PF3)2", "ωB97M-V": 1.05, "PBE0-D3(BJ)": 1.13, "r²SCAN-D4": 1.24, "B2GP-PLYP-D3(BJ)": 1.08}, {"member": "Pt(PF3)3", "ωB97M-V": 1.64, "PBE0-D3(BJ)": 1.75, "r²SCAN-D4": 1.85, "B2GP-PLYP-D3(BJ)": 1.72}, {"member": "Pt(PF3)4", "ωB97M-V": 0.59, "PBE0-D3(BJ)": 0.75, "r²SCAN-D4": 0.86, "B2GP-PLYP-D3(BJ)": 0.63}], "agreement": {"margin": 0.05, "all methods": {"on_each_member's_sign": {"agree": 4, "disagree": 0}, "on_each_pair's_order": {"agree": 6, "disagree": 0}}, "PBE0-D3(BJ) against ωB97M-V": {"on_each_member's_sign": {"agree": 4, "disagree": 0}, "on_each_pair's_order": {"agree": 6, "disagree": 0}, "mean_difference": 0.115, "mean_absolute_difference_as_percent_of_the_mean_size": 10.3, "mean_absolute_difference_in_changes_between_members_as_percent_of_their_mean_size": 7.3}, "r²SCAN-D4 against ωB97M-V": {"on_each_member's_sign": {"agree": 4, "disagree": 0}, "on_each_pair's_order": {"agree": 6, "disagree": 0}, "mean_difference": 0.225, "mean_absolute_difference_as_percent_of_the_mean_size": 20.1, "mean_absolute_difference_in_changes_between_members_as_percent_of_their_mean_size": 7.9}, "B2GP-PLYP-D3(BJ) against ωB97M-V": {"on_each_member's_sign": {"agree": 4, "disagree": 0}, "on_each_pair's_order": {"agree": 6, "disagree": 0}, "mean_difference": 0.07, "mean_absolute_difference_as_percent_of_the_mean_size": 6.3, "mean_absolute_difference_in_changes_between_members_as_percent_of_their_mean_size": 10.3}}}, {"quantity": "the peak of the total cross section for ionisation by electrons, in Å²", "methods_and_checks": ["The binary-encounter-Bethe (BEB) model, on PySCF's Hartree–Fock orbitals with its threshold moved to DFT's ionisation energy, or on G₀W₀'s levels from ωB97X-D3(BJ). Both have core potentials beyond Ne. On 1 measured peak cross section of a transition metal's compound, BEB on Hartree–Fock's levels is off by 0.30 Å² (2.0%), but that is too few to judge."], "members": [{"member": "Pt(PF3)", "BEB on Hartree–Fock's levels": 11.6, "BEB on G₀W₀'s levels": 13.7}, {"member": "Pt(PF3)2", "BEB on Hartree–Fock's levels": 15.8, "BEB on G₀W₀'s levels": 19.0}, {"member": "Pt(PF3)3", "BEB on Hartree–Fock's levels": 19.9, "BEB on G₀W₀'s levels": 24.0}, {"member": "Pt(PF3)4", "BEB on Hartree–Fock's levels": 24.3, "BEB on G₀W₀'s levels": 29.2}], "agreement": {"BEB on G₀W₀'s levels against BEB on Hartree–Fock's levels": {"on_each_member's_sign": {"agree": 4, "disagree": 0}, "on_each_pair's_order": {"agree": 6, "disagree": 0}, "mean_difference": 3.57, "mean_absolute_difference_as_percent_of_the_mean_size": 20.0, "mean_absolute_difference_in_changes_between_members_as_percent_of_their_mean_size": 22.0}}}, {"quantity": "the mean static electronic polarisability, in Å³", "methods_and_checks": ["ωB97M-V without its VV10 term, in PySCF, with all electrons in x2c-TZVPPall and diffuse functions. The polarisability is the electronic part alone, from the dipole in small static fields. The check that follows covers only the members that are marked as within it. On 16 measured polarisabilities (of hydrides, halides, three metallocenes and OsO4), ωB97M-V is off by a mean of 0.31 Å³ (3.6%), which passes the limit of 6% that was set beforehand, as do its trends."], "members": [{"member": "Pt(PF3)", "ωB97M-V": 8.72}, {"member": "Pt(PF3)2", "ωB97M-V": 12.8}, {"member": "Pt(PF3)3", "ωB97M-V": 16.1}, {"member": "Pt(PF3)4", "ωB97M-V": 19.6}]}]}